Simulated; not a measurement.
{"formula": "Ba2Pd4In3Sn", "space_group": "P-4m2", "property": "surface energy and work function", "of": {"face": "(0 0 1)", "terminations": ["half a plane of Ba, with In at 1.28 Å beneath it as cut", "half a plane of Ba, with Pd at 1.46 Å beneath it as cut"]}, "method": {"name": "r²SCAN on a slab", "program": "dft", "known_error": "In our r²SCAN tests, work functions were 0.2 eV too low on average and up to 0.7 (37 faces of 16 crystals), and five elements' mean surface energies within 21% of measurement; compounds' are untested."}, "notes": ["The surface stress is rough: in our test on one face of a metal, it went from 0.8 to 1.9 N/m with the mesh and the thickness.", "The cut leaves half of one plane on each side, and a face that ends in a whole plane can have very different values.", "The cut breaks 17.2 Ba–Pd (3.50 to 3.71 Å), 15.0 Ba–In (3.65 to 3.78 Å), 4.3 Ba–Sn (3.67 Å) and 4.3 Pd–In (2.74 Å) bonds per nm², for the two new faces together.", "The slab's two sides differ, so its energy and stress are their means, and any pair of numbers is in the order of the terminations.", "The slab is bare and stoichiometric. A learned potential (PET-OMat) chose its cut and starting positions, from which r²SCAN relaxed it, with its middle held. A reconstruction may have been missed, and no other thickness was tried.", "The values leave out spin–orbit coupling."], "values": {"mean_surface_energy_J_per_m2": 0.85, "work_function_eV": [2.32, 2.01], "mean_tensile_surface_stress_averaged_over_directions_N_per_m": 0.6, "outer_atoms_move_out_from_slab_middle_A": [{"Ba": -0.18}, {"Ba": -0.23}]}, "structure": {"cell": {"a": 4.826, "c": 10.595}, "sites": [["Ba", "2g", 0, 0.5, 0.239], ["Pd", "1a", 0, 0, 0], ["Pd", "1b", 0.5, 0.5, 0], ["Pd", "2g", 0, 0.5, 0.6235], ["In", "1c", 0.5, 0.5, 0.5], ["In", "2g", 0, 0.5, 0.8822], ["Sn", "1d", 0, 0, 0.5]], "relaxed_in": "r²SCAN", "starting_structure": "a calculated one from the Alexandria database", "slab": {"atoms": 20, "thickness_A": 10.6, "surface_cell": {"a": 6.83, "b": 6.83, "gamma": 90.0}}}, "ground_state": {"method": "r²SCAN", "program": "dft", "energy_above_hull_meV_per_atom": 23, "magnetic_order": "none"}, "notes_on_the_results": {"notes": ["Another cut of this face gives 0.86 J/m², as the mean of its two sides."]}, "run_times": {"this_property": ["The learned potential PET-OMat, first guess at the structure, which DFT may not use (10 atoms): 11 s on 4 vCPUs (AMD EPYC).", "The learned potential PET-OMat, screening and relaxations of candidate slabs, 3 runs (at most 112 atoms): from 48 s (1 face) to 7.0 min (13 faces) on 16 vCPUs (AMD EPYC), summing to 8.9 min.", "r²SCAN relaxation in a fixed cell, 5 runs (cell with vacuum): from 22 s (20 atoms, 36 k-points, 4 steps) to 1.9 min (30 atoms, 32 k-points, 5 steps) on 16 vCPUs, summing to 5.9 min.", "r²SCAN single point, 8 runs: from 19 s (20 atoms, 64 k-points, cell with vacuum) to 1.7 min (30 atoms, 60 k-points, cell with vacuum) on 16 vCPUs, summing to 8.5 min.", "r²SCAN single point (10 atoms, 144 k-points, cell with vacuum): 2.0 min on 4 vCPUs (Intel Xeon).", "Together these used 6.4 vCPU-hours.", "These runs were for 5 cuts of its faces together."]}}